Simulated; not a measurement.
{"material": "amorphous Hf₀.₇Si₀.₃O₂ on monolayer MoTe₂", "family": "amorphous insulators on monolayer channels", "design": {"channel": "MoTe2", "host": "Hf", "guest": "Si", "share": 0.3, "nitrogen": 0}, "what": "one periodic stack of amorphous Hf₀.₇Si₀.₃O₂ and monolayer MoTe₂, with two interfaces", "formula": "Hf33Mo12H8O98Si14Te24", "method": "A stack is periodic, with one perfect trigonal prismatic sheet of 12 formula units between the two faces of a film of the insulator. The film was melted and quenched alone by the learned potential PET-MAD, with every mass set to 25 u, and four hydrogens on each face, which extra anions balance (two H₂O in an oxide). Restraints kept it within 21 Å, the anions apart, and each hydrogen on an anion near its face. That potential, with D3's dispersion, laid the sheet on the film and set the stack's height. Then r²SCAN+rVV10 relaxed its atoms for up to about eight steps at Γ, and r²SCAN at one other k-point lined up the sheet and the film's middle by the potentials at their atoms. The insulator's edges are medians over 6 cells of the glass alone, which PET-MAD quenched and r²SCAN relaxed. They are from PBE0 with 1/ε∞ of exact exchange, in one snapshot of PET-MAD's zero-point and 300 K vibrations. The sheet is cut from the 2H crystal, as r²SCAN+rVV10 relaxes that. Its edges are the free sheet's in HSE06, each moved as spin–orbit coupling moves r²SCAN's. The code is our DFT code, but for the crystal, the spin–orbit shifts and the glass's ε∞, which are VASP's.", "check_against_measurements": {"summary": "This method failed its check, against 20 barriers for holes by photoemission on MoS₂ and WS₂ of one or more layers. A change of insulator was 1.31 eV off (root mean square), where 0.5 was allowed and predicting no change gives 1.28. The values were 1.0 eV off, and the worst, one each of TiO₂ and ZnO, 2.5 eV. Three changes of channel on silica were 0.95 eV off, against 0.57. Six conduction edges by internal photoemission were from 0.4 eV too low to 1.4 eV too high. These figures are from before hydrogen was tethered to the anions in the melt. The channel's gap, which the barrier for electrons subtracts, is unchecked, as are the density, the permittivity and the bonds.", "properties": {}}, "caveats": ["The barriers rest on the dipoles of the film's faces, which the potential and the assumed amount of hydrogen set, and the standard errors leave that out. The potential feels no long-range field, and nothing keeps a film unpolarised. So a stack's barriers are for the film's middle, between faces whose own can differ by 2 eV. An insulator that is grown on a sheet may meet it quite differently, and its screening of the sheet's gap isn't included.", "A stack has a gap if r²SCAN gives it over 0.3 eV at its one k-point. The others are averaged in, and the mean is unsound if they are the majority.", "By our own rule, a cell is partly crystallised if its cations' strongest Bragg peak is over half a perfect crystal's. Glassy ones have 0.15 to 0.4 of it, and some lie between.", "The hybrid's gaps of these glasses can miss those of real films by about 2 eV either way. Silica's is 9.9 eV against a measured 8.9 (Afanas'ev and Stesmans, 2000).", "The quick quench leaves defects in some films, such as molecules of water, or silicon with under four anions."], "this_stack": {"electron_barrier_ev": 1.595, "hole_barrier_ev": 3.931, "r2scan_gap_at_one_k_point_ev": 1.517}, "mean_of_all_stacks": {"electron_barrier_ev": 1.743, "hole_barrier_ev": 3.784, "percent_with_a_gap": 100.0}, "partly_crystallised": false, "strongest_bragg_peak_of_the_cations": 0.197, "closest_pair_across_without_hydrogen": {"atoms": "Te–O", "angstrom": 3.12}, "hydrogens_on_no_anion": 0, "oxygens_with_two_or_more_hydrogens": 0, "silicons_with_under_four_anions": 0, "quench_ps": 13.8, "structure_from_learned_potential": {"lattice_angstrom": [[12.271, 0.0, 0.0], [-6.135, 10.627, 0.0], [0.0, 0.0, 24.454]], "sites_fractional": [["Mo", 0.1931, 0.7118, 0.074], ["Te", 0.8567, 0.378, 0.0029], ["Te", 0.8568, 0.3755, 0.1487], ["Mo", 0.3581, 0.0428, 0.0751], ["Te", 0.0235, 0.7105, 0.0023], ["Te", 0.0271, 0.7105, 0.1481], ["Mo", 0.1911, 0.2103, 0.0764], ["Te", 0.8589, 0.8777, 0.0037], ["Te", 0.8579, 0.8765, 0.1498], ["Mo", 0.3609, 0.5445, 0.0739], ["Te", 0.0249, 0.2115, 0.0036], ["Te", 0.0249, 0.2121, 0.1501], ["Mo", 0.5251, 0.8764, 0.0749], ["Te", 0.1911, 0.5429, 0.0008], ["Te", 0.1958, 0.5461, 0.1459], ["Mo", 0.5256, 0.3762, 0.0754], ["Te", 0.19, 0.0432, 0.0024], ["Te", 0.1925, 0.0439, 0.1495], ["Mo", 0.6916, 0.7096, 0.0759], ["Te", 0.358, 0.3747, 0.0017], ["Te", 0.3595, 0.3783, 0.1483], ["Mo", 0.8586, 0.0446, 0.0769], ["Te", 0.5276, 0.7109, 0.001], ["Te", 0.5251, 0.7101, 0.1486], ["Mo", 0.6907, 0.2095, 0.0754], ["Te", 0.3595, 0.8775, 0.0006], ["Te", 0.3587, 0.8765, 0.1483], ["Mo", 0.8573, 0.5436, 0.0761], ["Te", 0.5249, 0.2092, 0.0014], ["Te", 0.5241, 0.2089, 0.1487], ["Mo", 0.0254, 0.8776, 0.0763], ["Te", 0.6918, 0.5432, 0.0019], ["Te", 0.6907, 0.5425, 0.1494], ["Mo", 0.0243, 0.3777, 0.0755], ["Te", 0.693, 0.0436, 0.0019], ["Te", 0.6901, 0.0426, 0.1492], ["Hf", 0.7092, 0.7033, 0.8074], ["O", 0.5966, 0.7642, 0.6239], ["Si", 0.5655, 0.998, 0.4187], ["Hf", 0.0192, 0.9453, 0.4585], ["O", 0.8017, 0.0049, 0.3512], ["Hf", 0.7719, 0.8148, 0.6536], ["O", 0.3314, 0.8826, 0.5174], ["O", 0.9052, 0.1478, 0.7531], ["Hf", 0.7202, 0.5418, 0.4195], ["Hf", 0.707, 0.5073, 0.574], ["O", 0.3214, 0.1589, 0.4337], ["O", 0.0804, 0.2604, 0.3201], ["O", 0.7474, 0.3794, 0.8525], ["O", 0.2054, 0.8091, 0.8487], ["O", 0.1559, 0.314, 0.5504], ["O", 0.4748, 0.0848, 0.6348], ["Hf", 0.2695, 0.7122, 0.4935], ["O", 0.3858, 0.849, 0.6342], ["O", 0.9318, 0.5285, 0.6695], ["Hf", 0.0473, 0.5622, 0.5901], ["O", 0.9252, 0.3204, 0.8917], ["O", 0.161, 0.414, 0.7533], ["O", 0.9526, 0.1508, 0.5914], ["Hf", 0.9758, 0.7782, 0.5868], ["O", 0.3326, 0.0161, 0.3482], ["O", 0.7272, 0.1617, 0.6694], ["O", 0.5345, 0.2419, 0.7546], ["O", 0.7738, 0.9729, 0.6836], ["O", 0.0967, 0.4601, 0.3859], ["Hf", 0.7385, 0.8194, 0.3687], ["O", 0.4295, 0.7221, 0.5497], ["O", 0.9771, 0.3777, 0.5768], ["O", 0.7697, 0.7222, 0.7198], ["O", 0.9445, 0.9285, 0.6152], ["O", 0.5405, 0.4396, 0.6286], ["Hf", 0.1114, 0.1096, 0.5969], ["Hf", 0.8689, 0.0964, 0.437], ["Hf", 0.2177, 0.8289, 0.3506], ["O", 0.2659, 0.5399, 0.4646], ["O", 0.7187, 0.7247, 0.8873], ["O", 0.4723, 0.5316, 0.5089], ["Hf", 0.3051, 0.4849, 0.5374], ["O", 0.9491, 0.0766, 0.8876], ["O", 0.7458, 0.4551, 0.7327], ["O", 0.5577, 0.9281, 0.7291], ["O", 0.0987, 0.187, 0.8125], ["Si", 0.8935, 0.4154, 0.8571], ["Si", 0.7565, 0.1058, 0.3376], ["O", 0.5836, 0.3674, 0.4218], ["Si", 0.1482, 0.2255, 0.3678], ["Hf", 0.1538, 0.9376, 0.7118], ["O", 0.1679, 0.5916, 0.664], ["O", 0.3214, 0.2638, 0.6136], ["O", 0.22, 0.1573, 0.341], ["O", 0.4261, 0.0119, 0.8315], ["O", 0.8451, 0.9101, 0.8005], ["O", 0.8116, 0.8043, 0.2985], ["O", 0.6881, 0.3309, 0.2721], ["O", 0.9377, 0.3861, 0.7964], ["O", 0.7025, 0.5921, 0.502], ["O", 0.9868, 0.8113, 0.509], ["O", 0.5202, 0.0868, 0.4463], ["Si", 0.6058, 0.6448, 0.4878], ["Hf", 0.3799, 0.1279, 0.7945], ["O", 0.0966, 0.8457, 0.2883], ["Hf", 0.0271, 0.9906, 0.8354], ["Hf", 0.0191, 0.7202, 0.8423], ["O", 0.2455, 0.3615, 0.3972], ["O", 0.0861, 0.1827, 0.6759], ["Hf", 0.1887, 0.2699, 0.7414], ["O", 0.29, 0.9246, 0.7497], ["Hf", 0.974, 0.3383, 0.3192], ["O", 0.8408, 0.644, 0.8062], ["O", 0.3604, 0.5024, 0.6194], ["O", 0.0393, 0.6404, 0.7655], ["O", 0.8792, 0.4288, 0.3462], ["O", 0.8534, 0.5176, 0.4466], ["Hf", 0.0642, 0.4954, 0.7321], ["O", 0.8569, 0.7392, 0.3919], ["Hf", 0.9032, 0.1619, 0.6716], ["Hf", 0.7818, 0.3502, 0.6815], ["O", 0.0421, 0.4725, 0.2618], ["Si", 0.0044, 0.2737, 0.5505], ["O", 0.6187, 0.958, 0.5764], ["O", 0.5704, 0.7864, 0.339], ["O", 0.3496, 0.6058, 0.3679], ["Hf", 0.3095, 0.9413, 0.5871], ["O", 0.3617, 0.3791, 0.7098], ["O", 0.6224, 0.6574, 0.422], ["Si", 0.4337, 0.758, 0.3573], ["O", 0.8944, 0.5804, 0.5703], ["O", 0.7411, 0.538, 0.3331], ["Si", 0.3235, 0.8749, 0.8089], ["O", 0.5824, 0.5255, 0.8022], ["O", 0.2393, 0.1176, 0.7422], ["O", 0.05, 0.1286, 0.413], ["O", 0.8487, 0.9202, 0.4413], ["O", 0.0327, 0.6804, 0.3577], ["O", 0.2224, 0.063, 0.8533], ["O", 0.1348, 0.9406, 0.4003], ["Si", 0.7914, 0.4522, 0.3046], ["O", 0.8104, 0.1916, 0.2833], ["Hf", 0.3437, 0.6666, 0.6367], ["O", 0.9432, 0.2307, 0.4919], ["O", 0.0807, 0.6016, 0.5006], ["Hf", 0.893, 0.6429, 0.7254], ["Si", 0.5788, 0.8134, 0.5636], ["O", 0.6109, 0.0491, 0.3549], ["Hf", 0.7416, 0.98, 0.7716], ["O", 0.8908, 0.569, 0.2619], ["Hf", 0.4843, 0.2178, 0.4681], ["O", 0.1382, 0.7657, 0.5908], ["O", 0.9922, 0.8477, 0.8837], ["O", 0.4139, 0.6764, 0.7106], ["O", 0.0073, 0.7844, 0.6751], ["O", 0.6868, 0.3479, 0.6176], ["Hf", 0.9088, 0.7236, 0.3168], ["O", 0.568, 0.342, 0.5338], ["O", 0.043, 0.8759, 0.7769], ["O", 0.8533, 0.2139, 0.3829], ["O", 0.9466, 0.34, 0.6879], ["O", 0.4573, 0.8451, 0.415], ["Hf", 0.9411, 0.2128, 0.8336], ["O", 0.7796, 0.6823, 0.6075], ["O", 0.9751, 0.5592, 0.8784], ["Si", 0.4781, 0.7833, 0.7553], ["Hf", 0.4822, 0.2429, 0.6012], ["O", 0.3736, 0.7781, 0.7967], ["Hf", 0.6323, 0.3975, 0.8012], ["O", 0.2084, 0.7269, 0.4192], ["O", 0.19, 0.0002, 0.6276], ["O", 0.4616, 0.2791, 0.8466], ["O", 0.5968, 0.7857, 0.7866], ["O", 0.6523, 0.7798, 0.5176], ["Si", 0.3977, 0.4028, 0.6467], ["O", 0.0955, 0.0651, 0.5211], ["Hf", 0.0194, 0.5666, 0.4193], ["O", 0.2203, 0.5806, 0.5662], ["Si", 0.2595, 0.0749, 0.3801], ["O", 0.3437, 0.7901, 0.3196], ["O", 0.6841, 0.0097, 0.4515], ["O", 0.3831, 0.1154, 0.5446], ["Si", 0.2411, 0.4905, 0.4011], ["Hf", 0.5728, 0.9961, 0.6499], ["O", 0.76, 0.0851, 0.8339], ["H", 0.1266, 0.9223, 0.2677], ["H", 0.1131, 0.4946, 0.2382], ["H", 0.7053, 0.2613, 0.2712], ["H", 0.9644, 0.5575, 0.255], ["H", 0.4251, 0.2948, 0.8783], ["H", 0.868, 0.0213, 0.9036], ["H", 0.2301, 0.0068, 0.8787], ["H", 0.8033, 0.7662, 0.9017]]}, "structure_after_r2scan": {"lattice_angstrom": [[12.271, 0.0, 0.0], [-6.135, 10.627, 0.0], [0.0, 0.0, 24.454]], "sites_fractional": [["Mo", 0.2066, 0.7307, 0.0748], ["Te", 0.8698, 0.3981, 0.0052], ["Te", 0.8703, 0.3953, 0.1487], ["Mo", 0.3719, 0.065, 0.0752], ["Te", 0.0388, 0.7305, 0.0026], ["Te", 0.0423, 0.7323, 0.1491], ["Mo", 0.2045, 0.2289, 0.0766], ["Te", 0.8721, 0.8981, 0.0055], ["Te", 0.8728, 0.8973, 0.1492], ["Mo", 0.375, 0.566, 0.0749], ["Te", 0.0407, 0.2329, 0.0034], ["Te", 0.0399, 0.2326, 0.1509], ["Mo", 0.5416, 0.8965, 0.0752], ["Te", 0.2058, 0.5634, 0.0013], ["Te", 0.2097, 0.5663, 0.1475], ["Mo", 0.5416, 0.3965, 0.0761], ["Te", 0.2051, 0.0643, 0.0015], ["Te", 0.2068, 0.0638, 0.1502], ["Mo", 0.7028, 0.7274, 0.0764], ["Te", 0.3732, 0.3957, 0.003], ["Te", 0.3739, 0.3981, 0.1488], ["Mo", 0.873, 0.0678, 0.077], ["Te", 0.5408, 0.7306, 0.0008], ["Te", 0.539, 0.7305, 0.15], ["Mo", 0.7017, 0.2263, 0.0761], ["Te", 0.3741, 0.898, 0.0017], ["Te", 0.3738, 0.8978, 0.1482], ["Mo", 0.8716, 0.5665, 0.0772], ["Te", 0.5391, 0.2301, 0.0015], ["Te", 0.537, 0.2283, 0.1498], ["Mo", 0.0424, 0.8986, 0.076], ["Te", 0.7061, 0.5633, 0.0023], ["Te", 0.7047, 0.5635, 0.1511], ["Mo", 0.0405, 0.398, 0.0762], ["Te", 0.7073, 0.0642, 0.0015], ["Te", 0.7039, 0.062, 0.1503], ["Hf", 0.7165, 0.7047, 0.8101], ["O", 0.5931, 0.7589, 0.6237], ["Si", 0.5602, 0.0061, 0.41], ["Hf", 0.9931, 0.9224, 0.4556], ["O", 0.7968, 0.0042, 0.348], ["Hf", 0.7697, 0.8105, 0.6529], ["O", 0.3449, 0.8789, 0.5149], ["O", 0.9021, 0.1403, 0.7517], ["Hf", 0.712, 0.5426, 0.4194], ["Hf", 0.7037, 0.5049, 0.5743], ["O", 0.3137, 0.1546, 0.4378], ["O", 0.0855, 0.2663, 0.3227], ["O", 0.7544, 0.3782, 0.854], ["O", 0.2091, 0.8085, 0.8456], ["O", 0.1414, 0.295, 0.5511], ["O", 0.4693, 0.0773, 0.6334], ["Hf", 0.2346, 0.6952, 0.5069], ["O", 0.3752, 0.8393, 0.6361], ["O", 0.9157, 0.5115, 0.6739], ["Hf", 0.0266, 0.5355, 0.5957], ["O", 0.9212, 0.3043, 0.8947], ["O", 0.1556, 0.4049, 0.7436], ["O", 0.9355, 0.126, 0.59], ["Hf", 0.9793, 0.7732, 0.5853], ["O", 0.3261, 0.0092, 0.3543], ["O", 0.714, 0.1503, 0.668], ["O", 0.5702, 0.2422, 0.7474], ["O", 0.7711, 0.9697, 0.6815], ["O", 0.0933, 0.459, 0.3883], ["Hf", 0.7275, 0.8196, 0.3677], ["O", 0.4092, 0.7039, 0.5558], ["O", 0.9629, 0.3491, 0.5887], ["O", 0.7756, 0.722, 0.7186], ["O", 0.9466, 0.9191, 0.6197], ["O", 0.5388, 0.4397, 0.626], ["Hf", 0.1006, 0.0972, 0.5942], ["Hf", 0.8594, 0.0953, 0.4364], ["Hf", 0.213, 0.8209, 0.3593], ["O", 0.2516, 0.5379, 0.4709], ["O", 0.7265, 0.737, 0.888], ["O", 0.4559, 0.5197, 0.5066], ["Hf", 0.2908, 0.4698, 0.5392], ["O", 0.9634, 0.0725, 0.8841], ["O", 0.7415, 0.4683, 0.735], ["O", 0.5543, 0.9177, 0.7288], ["O", 0.1012, 0.1807, 0.8059], ["Si", 0.8982, 0.4069, 0.8625], ["Si", 0.7614, 0.1124, 0.3337], ["O", 0.5709, 0.3727, 0.4209], ["Si", 0.1445, 0.2249, 0.372], ["Hf", 0.1577, 0.9276, 0.705], ["O", 0.1526, 0.5859, 0.6663], ["O", 0.3206, 0.258, 0.6126], ["O", 0.2176, 0.1572, 0.3456], ["O", 0.4347, 0.0107, 0.8234], ["O", 0.8482, 0.9076, 0.7975], ["O", 0.8033, 0.7978, 0.3007], ["O", 0.6917, 0.3401, 0.2739], ["O", 0.9464, 0.3814, 0.8023], ["O", 0.6892, 0.5877, 0.5033], ["O", 0.976, 0.7942, 0.5069], ["O", 0.5245, 0.1004, 0.4397], ["Si", 0.5897, 0.6353, 0.4867], ["Hf", 0.3939, 0.1224, 0.78], ["O", 0.1008, 0.8445, 0.2942], ["Hf", 0.0333, 0.9858, 0.8286], ["Hf", 0.0229, 0.7092, 0.8457], ["O", 0.2375, 0.3588, 0.4049], ["O", 0.0797, 0.1793, 0.6719], ["Hf", 0.1878, 0.2645, 0.736], ["O", 0.2919, 0.9148, 0.7453], ["Hf", 0.982, 0.3459, 0.318], ["O", 0.8496, 0.6495, 0.8083], ["O", 0.3507, 0.492, 0.6207], ["O", 0.0366, 0.6325, 0.7684], ["O", 0.8817, 0.4306, 0.3483], ["O", 0.8369, 0.5095, 0.4484], ["Hf", 0.0492, 0.4827, 0.7334], ["O", 0.8586, 0.7506, 0.3958], ["Hf", 0.8957, 0.1611, 0.6705], ["Hf", 0.7506, 0.3318, 0.6904], ["O", 0.0563, 0.4884, 0.2654], ["Si", 0.9897, 0.254, 0.5526], ["O", 0.6012, 0.9458, 0.5752], ["O", 0.5585, 0.7835, 0.3381], ["O", 0.348, 0.6055, 0.3759], ["Hf", 0.315, 0.9377, 0.5819], ["O", 0.3672, 0.3732, 0.7096], ["O", 0.6141, 0.6537, 0.4213], ["Si", 0.4205, 0.7532, 0.356], ["O", 0.8895, 0.5734, 0.5744], ["O", 0.7471, 0.5441, 0.3358], ["Si", 0.3271, 0.8707, 0.8059], ["O", 0.5903, 0.5255, 0.8106], ["O", 0.252, 0.1128, 0.7293], ["O", 0.0382, 0.1225, 0.4134], ["O", 0.8298, 0.9169, 0.4421], ["O", 0.0251, 0.6805, 0.3654], ["O", 0.2342, 0.059, 0.8368], ["O", 0.1262, 0.9373, 0.403], ["Si", 0.7976, 0.4591, 0.3064], ["O", 0.8218, 0.202, 0.281], ["Hf", 0.3275, 0.6548, 0.6392], ["O", 0.9277, 0.2259, 0.4939], ["O", 0.0474, 0.5573, 0.5049], ["Hf", 0.898, 0.6452, 0.726], ["Si", 0.561, 0.8002, 0.5646], ["O", 0.6148, 0.0615, 0.3477], ["Hf", 0.7409, 0.974, 0.77], ["O", 0.8992, 0.5778, 0.2656], ["Hf", 0.4822, 0.2211, 0.4669], ["O", 0.1445, 0.7471, 0.5759], ["O", 0.0057, 0.8511, 0.8785], ["O", 0.4083, 0.6663, 0.7105], ["O", 0.0223, 0.7637, 0.669], ["O", 0.6794, 0.344, 0.6216], ["Hf", 0.9128, 0.7307, 0.3199], ["O", 0.5726, 0.3388, 0.5335], ["O", 0.039, 0.873, 0.7652], ["O", 0.8555, 0.2155, 0.3812], ["O", 0.9175, 0.3253, 0.697], ["O", 0.4421, 0.8604, 0.4038], ["Hf", 0.9396, 0.2018, 0.8343], ["O", 0.7807, 0.6839, 0.6045], ["O", 0.9816, 0.5514, 0.8831], ["Si", 0.4775, 0.7733, 0.7551], ["Hf", 0.4817, 0.2382, 0.5998], ["O", 0.3757, 0.7713, 0.7974], ["Hf", 0.6414, 0.4004, 0.8038], ["O", 0.1905, 0.716, 0.4302], ["O", 0.1794, 0.9783, 0.6176], ["O", 0.4597, 0.2707, 0.8329], ["O", 0.5979, 0.7762, 0.7846], ["O", 0.6285, 0.7692, 0.5153], ["Si", 0.3962, 0.3975, 0.6458], ["O", 0.0706, 0.043, 0.5197], ["Hf", 0.0038, 0.5532, 0.4232], ["O", 0.1998, 0.554, 0.572], ["Si", 0.2526, 0.0706, 0.384], ["O", 0.3155, 0.7632, 0.3186], ["O", 0.6723, 0.0065, 0.4441], ["O", 0.3861, 0.1129, 0.5424], ["Si", 0.2349, 0.4898, 0.4072], ["Hf", 0.5652, 0.9844, 0.6499], ["O", 0.7599, 0.0766, 0.8332], ["H", 0.1387, 0.9168, 0.2703], ["H", 0.1363, 0.5302, 0.2467], ["H", 0.7066, 0.2697, 0.2696], ["H", 0.9744, 0.569, 0.2584], ["H", 0.4128, 0.2816, 0.8618], ["H", 0.8981, 0.0188, 0.9097], ["H", 0.2473, 0.0194, 0.8684], ["H", 0.8059, 0.7835, 0.9069]]}, "definitions": "The barrier for holes is the channel's valence edge less the insulator's, and that for electrons is the insulator's conduction edge less the channel's. By our own rule, the glass's valence edge passes over one filled level for every 20 anions, which in oxides usually puts it 0.2 to 0.7 eV under the highest, and with nitrogen can put it further. Its conduction edge passes over up to as many empty levels that are spread over fewer than ten atoms.", "run_times": ["r²SCAN and HSE06 on the channel in our DFT code, 2 runs (3 to 12 atoms): 17 to 235 s each on 16 vCPUs (AMD EPYC, Intel Xeon).", "melt, quench and vibrations of the glass with PET-MAD, 6 runs (102 atoms): 1,969 to 2,621 s each on 4 vCPUs (AMD EPYC).", "r²SCAN relaxation of the glass in our DFT code, 6 runs (102 atoms): 174 to 953 s each on 16 vCPUs (AMD EPYC, Intel Xeon).", "levels of the glass in our DFT code, once with HSE06 and twice with dielectric-dependent PBE0, 6 runs (102 atoms): 341 to 704 s each on 16 vCPUs (AMD EPYC, Intel Xeon).", "melt and quench of the film with PET-MAD, 16 runs (153 atoms): 991 to 2,753 s each on 4 vCPUs (AMD EPYC, Intel Xeon).", "relaxation of the sheet on the film with PET-MAD and D3, 16 runs (189 atoms): 344 to 737 s each on 4 vCPUs (AMD EPYC, Intel Xeon).", "r²SCAN+rVV10 relaxation of the stack in our DFT code, 16 runs (189 atoms): 135 to 258 s each on 16 vCPUs (AMD EPYC, Intel Xeon)."]}